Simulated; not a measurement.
{"formula": "RbSO4F", "space_group": "P-1", "property": "elastic stiffness", "method": {"name": "r²SCAN, from the stresses under strains of about 1% with the atoms relaxed, at 0 K", "program": "dft", "known_error": "In our tests of r²SCAN on semiconductors and insulators without moments, the bulk modulus was typically 6% from the measured one (167 crystals), and the shear modulus 4%, mostly too high (57)."}, "notes": ["The constants are the independent ones, in Voigt's notation, with x along a and y in the plane of a and b.", "The first three moduli are a polycrystal's, as Hill's means of Reuss's and Voigt's bounds, and they give the sound speeds and the Debye temperature. The hydrostatic bulk modulus is a single crystal's, in the limit of zero pressure. The minimum conductivity is Cahill's estimate of what vibrations alone would carry in the same solid fully disordered, at high temperature, and isn't the crystal's.", "An elastically stable crystal can still have unstable vibrations.", "The remaining notes are on the crystal's structure and ground state.", "The gap in r²SCAN is typically 20 to 30% too narrow, by our tests."], "structure": {"cell": {"a": 5.497, "b": 5.559, "c": 7.539, "alpha": 100.77, "beta": 105.89, "gamma": 93.71}, "sites": [["Rb", "2i", 0.1065, 0.3406, 0.2413], ["S", "2i", 0.3829, 0.225, 0.7887], ["O", "2i", 0.1652, 0.181, 0.8557], ["O", "2i", 0.3439, 0.3786, 0.6508], ["O", "2i", 0.369, 0.7305, 0.073], ["O", "2i", 0.4311, 0.9491, 0.68], ["F", "2i", 0.2046, 0.8539, 0.5213]], "relaxed_in": "r²SCAN", "starting_structure": "a calculated one from the Materials Project"}, "values": {"bulk_modulus_GPa": 18.7, "shear_modulus_GPa": 10.4, "young_modulus_GPa": 26.4, "poisson_ratio": 0.26, "elastically_stable": true, "elastic_constants_GPa": {"C11": 36.2, "C12": 13.1, "C13": 13.2, "C22": 29.8, "C23": 9.0, "C33": 38.2, "C44": 8.9, "C55": 12.0, "C66": 10.4, "C14": -0.4, "C15": 2.5, "C16": -0.7, "C24": 2.3, "C25": 3.3, "C26": 3.6, "C34": 0.8, "C35": 3.4, "C36": 0.0, "C45": 0.7, "C46": 1.3, "C56": -1.1}, "density_g_per_cm3": 3.08, "hydrostatic_bulk_modulus_GPa": 17.9, "bulk_modulus_bounds_GPa": [17.9, 19.4], "shear_modulus_bounds_GPa": [10.0, 10.9], "universal_anisotropy_index": 0.49, "bulk_over_shear_modulus": 1.79, "young_moduli_along_x_y_z_GPa": [27.5, 22.3, 32.3], "linear_compressibilities_along_x_y_z_per_TPa": [12.8, 25.9, 17.1], "longitudinal_sound_speed_km_per_s": 3.25, "transverse_sound_speed_km_per_s": 1.84, "mean_sound_speed_km_per_s": 2.05, "debye_temperature_K": 245, "minimum_lattice_thermal_conductivity_W_per_m_K": 0.62}, "ground_state": {"method": "r²SCAN", "program": "dft", "energy_above_hull_meV_per_atom": 287, "magnetic_order": "none"}, "run_times": {"this_property": ["r²SCAN relaxation in a fixed cell for the elastic constants, 13 runs (14 atoms, 96 k-points): from 15 s (8 steps) to 35 s (11 steps) on 16 vCPUs (AMD EPYC), summing to 5.5 min."]}}